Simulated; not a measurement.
{"formula": "BiSeAt", "space_group": "P3m1", "property": "relaxed structure and formation energy", "method": {"name": "r²SCAN+rVV10", "program": "dft", "known_error": "On layered crystals in our tests, it missed measured formation enthalpies by 0.08 eV per atom and volumes by 1.9% on average."}, "notes": ["A learned potential took the relaxation's first steps, and DFT finished it. No distortion of lower symmetry was looked for, except any that an order of spins or orbitals brings, so the crystal may be unstable against one.", "The values with spin–orbit coupling rest on a further run, with no atom moved. All the others leave it out. In our tests on four compounds of Pb, formation energies lay 0.12 eV per atom below measured enthalpies on average without the coupling, and 0.03 below with it.", "The hull is built from a list of measured and predicted phases of these elements, in the same method. Most of those were relaxed by a learned potential and then loosely by DFT, which in a few left the potential's cell as it was.", "Nearly all the compounds of At from which the hull is built are copies of like elements' compounds, so a missing competing phase is likelier than usual.", "Spin–orbit coupling, left out unless a result names it, is strong in At. In our r²SCAN tests it raised four astatides' formation energies by 0.2 eV per At atom, lowered KAtF₄'s by as much, and narrowed the astatides' gaps by up to 0.9 eV.", "Astatine has no stable isotope, so this crystal is radioactive.", "Its two gaps alone don't show whether spin–orbit coupling has inverted the bands.", "Without spin–orbit coupling, the gap in r²SCAN+rVV10 of a compound of Pb, Bi or Po can be far wider than the real one, as it is in PbTe and Bi₂Te₃.", "With spin–orbit coupling a gap in r²SCAN+rVV10 is usually too narrow, unless the bands are inverted, so it needn't be nearer the real one than the gap without."], "structure": {"cell": {"a": 4.251, "c": 6.806}, "sites": [["Bi", "1a", 0, 0, 0], ["Se", "1b", "1/3", "2/3", 0.2174], ["At", "1c", "2/3", "1/3", 0.6736]], "relaxed_in": "r²SCAN+rVV10", "before_relaxation": {"source": "a guess, made by putting other elements into another crystal's structure, with its cell estimated from like compounds, by learned potentials and a fit to DFT's volumes", "space_group": "P3m1", "cell": {"a": 4.249, "c": 7.125}, "sites": [["Bi", "1a", 0, 0, 0], ["Se", "1b", "1/3", "2/3", 0.2117], ["At", "1c", "2/3", "1/3", 0.676]]}}, "values": {"formation_energy_eV_per_atom": -0.407, "energy_above_hull_meV_per_atom": 0, "band_gap_eV": 1.56, "gap_is_direct": false, "least_direct_gap_eV": 1.7, "density_g_per_cm3": 7.76, "volume_Å3_per_atom": 35.5, "magnetic_order": "none", "formation_energy_with_spin_orbit_eV_per_atom": -0.286, "band_gap_with_spin_orbit_eV": 0.22, "least_direct_gap_with_spin_orbit_eV": 0.3, "dimensions_of_bonding": 2, "is_polar": true, "nearest_neighbours_Å": {"Bi–Se": 2.87, "Bi–At": 3.31}, "neighbours": {"Bi": "3 Se at 2.87 Å and 3 At at 3.31 Å [BiSe₃At₃ octahedron, angles 80 to 96°]", "Se": "3 Bi at 2.87 Å", "At": "3 Bi at 3.31 Å"}, "lowest_mixture_of_other_formulas": [{"formula": "Bi2Se3", "space_group": "R-3m", "share_of_atoms": 0.556, "formation_energy_eV_per_atom": -0.439, "structure_is_from": "the Materials Project"}, {"formula": "BiAt3", "space_group": "R-3", "share_of_atoms": 0.444, "formation_energy_eV_per_atom": -0.355, "structure_is_by_analogy": true}], "energy_above_that_mixture_meV_per_atom": -5}, "notes_on_the_results": {"notes": ["Through its 3 Se, Bi shares corners with 6 Bi (Bi–Se–Bi 96°). That count leaves out At.", "The strongest bonds, judged by their lengths, form layers, and the shortest contact between those is Se–At at 3.96 Å.", "The formation energy is relative to rhombohedral Bi, trigonal Se and solid At₂ (a calculated form, as the solid has never been made).", "Another structure of this formula, one built by analogy with a form of BiSeI, in space group Pnma, lies 5 meV per atom below the crystal, which counts as a tie, and its volume is about 4% smaller.", "The relaxed crystal is itself among the listed phases, one built by analogy with a form of BiTeI.", "No moments survive from a start with parallel spins.", "The band gap is indirect, from a point near k = (0.16, 0, 0.25) to A. The least direct gap lies at a point near k = (0.04, 0, 0.49). Here k is in the reciprocal axes of the conventional cell."]}, "run_times": {"relaxation_and_ground_state": ["The learned potential PET-MAD, first guess at the structure, which DFT may not use (3 atoms): 13 s on 4 vCPUs (AMD EPYC).", "r²SCAN+rVV10 single point, 2 runs (3 atoms): 13 s (75 k-points) and 35 s (108 k-points, spin-polarised) on 4 vCPUs (Intel Xeon).", "r²SCAN+rVV10 relaxation, 2 runs (3 atoms): 84 s (450 k-points, 6 steps) and 2.8 min (108 k-points, 17 steps) on 4 vCPUs (Intel Xeon).", "r²SCAN+rVV10 single point with band energies, 4 runs (3 atoms, 108 k-points): from 13 s (bands at 15 k-points) to 20 s (bands at 70 k-points) on 4 vCPUs (Intel Xeon), summing to 67 s.", "r²SCAN+rVV10+SOC single point with band energies (3 atoms, 75 k-points, bands at 12 k-points): 35 s on 4 vCPUs (Intel Xeon).", "r²SCAN+rVV10+SOC single point with band energies (3 atoms, 75 k-points, with a search for the band edges over many further k-points): 43 s on 16 vCPUs (Intel Xeon).", "Together these used 39 vCPU-minutes."]}}